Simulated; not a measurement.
{"formula": "C5H11GdO8", "space_group": "P2_1/m", "property": "Mössbauer parameters", "of": {"nucleus": "155Gd"}, "method": {"name": "r²SCAN+rVV10", "program": "dft", "known_error": "In our tests its isomer shifts missed 17 measured ones by 0.02 mm/s on average, of a range of 0.7."}, "notes": ["The parameters are for atoms at rest. Velocities are for the γ ray of 86.5 keV. The coupling is eQVzz, for the ground level's tabulated quadrupole moment Q of +1270 mb (Stone, IAEA, INDC(NDS)-0833, 2021).", "The isomer shift is against a source in SmPd₃, from the density at the nucleus by a straight line that is fitted to the measured shifts of 17 sites. Thirteen of those sites are in closely related silicides, and none is in an oxide. In our tests on three metals, Vzz was 0.4 to 1.6 times the measured one.", "Spin–orbit coupling is left out, which can move the gradients at and beside Gd. In our tests it moved some heavy elements' by next to nothing, and Bi's in Bi₂Se₃ by over half.", "The gradients are those of the magnetic state, whose order, uneven filling of the orbitals or slight distortion can give a site a gradient or an asymmetry that the structure's symmetry forbids.", "The remaining notes are on the crystal's structure and ground state.", "The gap in r²SCAN+rVV10 is typically 20 to 30% too narrow, by our tests.", "r²SCAN+rVV10 can choose the wrong magnetic order, or give one to a crystal that really has none."], "caution": "The crystal's structure or ground state is in some doubt; see the notes after the results.", "structure": {"cell": {"a": 7.668, "b": 6.57, "c": 9.851, "beta": 109.73}, "sites": [["Gd", "2e", -0.0088, 0.25, 0.2507], ["H", "2e", 0.3922, 0.25, 0.9645], ["H", "2e", 0.4132, 0.25, 0.74], ["H", "2e", 0.8918, 0.25, 0.7213], ["H", "4f", 0.2193, 0.6283, 0.5536], ["H", "4f", 0.21, 0.6283, 0.0563], ["H", "4f", 0.4567, 0.6135, 0.3478], ["H", "4f", 0.4743, 0.6138, 0.8805], ["C", "2e", 0.0448, 0.25, 0.7574], ["C", "2e", 0.2783, 0.25, 0.1306], ["C", "2e", 0.293, 0.25, 0.5148], ["C", "2e", 0.4425, 0.25, 0.0823], ["C", "2e", 0.4607, 0.25, 0.6471], ["O", "2e", 0.7987, 0.25, 0.3939], ["O", "2e", 0.8037, 0.25, 0.0053], ["O", "4f", 0.1266, 0.0813, 0.7769], ["O", "4f", 0.207, 0.0834, 0.1519], ["O", "4f", 0.2201, 0.0835, 0.457]], "relaxed_in": "r²SCAN+rVV10", "starting_structure": "a measured one from the Crystallography Open Database"}, "values": {"sites": {"Gd": {"isomer_shift_mm_per_s": 0.55, "quadrupole_coupling_mm_per_s": 4.59, "Vzz_1e21_V_per_m2": 10.4, "asymmetry": 0.32, "Vzz_axis": "at 69° to its shortest bond (to O)"}}}, "ground_state": {"method": "r²SCAN+rVV10", "program": "dft", "energy_above_hull_meV_per_atom": 74, "magnetic_order": "ferromagnetic", "kind_of_order_is_decided_in_this_method": false}, "notes_on_the_results": {"notes": ["No hyperfine field is given, since in our tests at Eu and Gd its contact part was 3 to 8 times the whole measured field.", "The remaining notes are on the crystal's structure and ground state.", "Its volume ends 5% smaller than in the measured structure from which it began. The calculation leaves out thermal and zero-point expansion.", "The magnetic order is undecided, since the lowest states are too close to rank with confidence."]}, "run_times": {"this_property": ["r²SCAN+rVV10 single point with electric field gradients (50 atoms, 80 k-points, spin-polarised): 51 s on 16 vCPUs (AMD EPYC)."]}}